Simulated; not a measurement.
{"formula": "LiBaF3", "space_group": "Pm-3m", "property": "relaxed structure and ground state", "method": {"name": "PBE0", "program": "dft", "in_general": "The crystal is relaxed with density functional theory in a plane-wave PAW code, using PBE0, a hybrid functional with a quarter of exact exchange, with spin. DFT starts from a learned potential's guess (PET-MAD or PET-OMat) where that lies near the starting structure, and from the starting structure too where the guess goes far. A few collinear magnetic orders are tried wherever a moment survives, and the relaxation keeps the starting symmetry unless such an order lowers it. All this is at 0 K, for perfectly ordered crystals, without zero-point energy, spin–orbit coupling, a Hubbard U or long-range dispersion forces. Here r²SCAN relaxes each crystal first and searches its magnetic orders. PBE0 then relaxes it again on a coarser k-mesh, and its energy is corrected to the usual mesh by the change that r²SCAN shows between the two. In HSE06, where we tested it, that leaves an error of about 2 meV per atom in an insulator, and up to 20 in a metal. Where both functionals give a crystal no moments and a gap of over 0.15 eV, and r²SCAN shows that the coarser mesh displaces its structure, that is corrected in the same way."}, "structure": {"cell": {"a": 3.992}, "sites": [["Li", "1a", 0, 0, 0], ["Ba", "1b", 0.5, 0.5, 0.5], ["F", "3d", 0.5, 0, 0]], "relaxed_in": "PBE0", "starting_structure": "a calculated one from the Materials Project", "before_relaxation": {"space_group": "Pm-3m", "cell": {"a": 3.989}, "sites": [["Li", "1a", 0, 0, 0], ["Ba", "1b", 0.5, 0.5, 0.5], ["F", "3d", 0.5, 0, 0]]}}, "values": {"volume_Å3_per_atom": 12.72, "density_g_per_cm3": 5.25, "formation_energy_eV_per_atom": -3.655, "band_gap_eV": 9.5, "least_direct_gap_eV": 9.5, "magnetic_order": "none"}, "notes_on_the_results": {"notes": ["Relaxed LiBaF₃: space group Pm-3m, 5 atoms in the primitive cell, 12.72 Å³ per atom, 5.25 g/cm³", "Neighbours: Li has 6 F at 2.00 Å [LiF₆ octahedron]. Ba has 12 F at 2.82 Å [BaF₁₂ cuboctahedron]. F has 2 Li at 2.00 Å (180° apart) and 4 Ba at 2.82 Å. The shortest Li–Ba distance is 3.46 Å, Li–Li 3.99 Å and Ba–Ba 3.99 Å.", "Formation energy: −3.655 eV per atom, from bcc Li (space group Im-3m), bcc Ba (space group Im-3m) and F₂ molecules.", "Magnetism: no moments.", "r²SCAN had relaxed the crystal to 12.62 Å³ per atom.", "Band gap (PBE0): 9.50 eV, direct, at Γ. On this structure r²SCAN's gap is 7.39 eV, and direct."]}, "run_times": {"this_calculation": ["r²SCAN single point, 4 runs (5 atoms): from 3 s (128 k-points, spin-polarised) to 3 s (54 k-points) on 4 vCPUs (AMD EPYC), summing to 12 s.", "r²SCAN relaxation (5 atoms, 128 k-points, 5 steps): 3 s on 4 vCPUs (AMD EPYC).", "PBE0 relaxation (5 atoms, 54 k-points, 4 steps): 6 s on 16 vCPUs (AMD EPYC).", "r²SCAN single point with band energies, 2 runs (5 atoms, 128 k-points): 3 s (bands at 44 k-points) and 3 s (bands at 2 k-points) on 4 vCPUs (AMD EPYC).", "PBE0 single point with band energies (5 atoms, 5×5×5 k-mesh, bands at 1 k-point): 5 s on 16 vCPUs (AMD EPYC).", "Together these used 4.3 vCPU-minutes."]}}